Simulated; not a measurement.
{"material": "AlN with Mg on 8.33% of the cation sites and Si on 8.33% of the cation sites, as a (0001) film at -3% biaxial strain", "series": ["AlN with 4 Mg on cation sites and 4 X on cation sites, in a cell of 48 formula units, as a film at -3% strain: the element X changes", "AlN with 4 Mg on cation sites and 4 Si on cation sites, in a cell of 48 formula units, as a film: the strain changes", "AlN with 4 X on cation sites and 4 Si on cation sites, in a cell of 48 formula units, as a film at -3% strain: the element X changes", "AlN with n Mg on cation sites and n Si on cation sites, in a cell of 48 formula units, as a film at -3% strain: the number n changes"], "method": "Plane-wave PAW DFT in our DFT code, with static nuclei, in a neutral periodic cell of 48 formula units, Al40Mg4Si4N48. Structures were searched with the learned potential PET-MAD, which also proposed the steps, and relaxed on r²SCAN+rVV10's forces at the k-point (¼, ¼, ¼). Values in r²SCAN, PBEsol and LDA are each relaxed again in that functional, on its own lattice, and HSE06's are single points on the r²SCAN+rVV10 structures. Energies, gaps and charges are taken on four k-points that include Γ, after a search for lower electronic states, which also tries spin in the main method, and in the others if the gap is narrow. A gap is between the last filled and the first empty level there, a defect's included. The smooth cutoff is centred at 570 eV, or 510 eV in HSE06. The film is a bulk cell with no surfaces, whose plane is held at this strain from the same composition's stress-free wurtzite phase (positive is tensile). Its height is free. The cations are in one fixed quasi-random arrangement. Coordinations are Hoppe's effective ones, with their weighted bond lengths. The layered structure is the wurtzite's own cell, relaxed with each column's mean buckling held at zero, so it needn't be a minimum. Two cells' levels are lined up by the mean electrostatic potential at their N atoms. There is no vibrational, surface or interface energy.", "known_errors": ["The checks against measurements give mean differences, for r²SCAN+rVV10 unless another method is named. Our marks were set beforehand. A value's is in brackets, and changes between compositions or stresses have to be within 50% of their size, with 80% going the right way.", "The lattice constant a, against AlScN and GaScN films: 0.8% off on 13 values (mark 1%); the changes are 31% off; 9 of 9 go the right way. This met our marks.", "The ratio c/a, against AlScN, AlBN, GaScN and ZnMgO films: 0.9% off on 20 values (mark 1.5%); the changes are 33% off; 12 of 12 go the right way. This met our marks.", "The HSE06 gap, against AlScN, AlBN, AlYN and ZnMgO films: 12% off on 13 values (mark 10%); the changes are 39% off; 7 of 8 go the right way. This missed our marks.", "The dopant's share past which rock salt is lower than wurtzite, against where it first appears in films: 33% off on 4 values (mark 25%). This missed our marks. It's 49% against 35 to 40% in AlScN, 37% against 58% in ZnMgO, and 19% against 30% in AlCrN.", "Other dopants weren't checked, nor the effects of vacancies or strain.", "VASP's r²SCAN+rVV10 differs by 1% on 7 energies (of 339 meV per formula unit on average).", "In undoped crystals, on 33 energies (of 350 meV per formula unit on average), the differences from the RPA are 3% for r²SCAN+rVV10, 5% for r²SCAN, 9% for PBEsol, 6% for LDA and 4% for HSE06.", "A doped cell's stress-free phases are searched twice, the second time harder. So a lower form may remain.", "Another quasi-random arrangement of the dopants changed 36 energies between phases by 5% on average, and 27 meV per formula unit at most."], "energy_over_the_wurtzite_phase_meV_per_formula_unit": {"layered hexagonal (held flat)": {"r²SCAN+rVV10": 666.8, "r²SCAN": 664.9, "PBEsol": 627.4, "LDA": 644.5, "HSE06": 662.0, "methods_agree_on_the_sign": "yes"}}, "lowest_of_these": {"r²SCAN+rVV10": "wurtzite", "r²SCAN": "wurtzite", "PBEsol": "wurtzite", "LDA": "wurtzite", "HSE06": "wurtzite"}, "changes": {"from": "AlN with Mg on 8.33% of the cation sites and Si on 8.33% of the cation sites, as a (0001) film at 0% biaxial strain", "the layered hexagonal (held flat) phase's energy over the wurtzite phase's, in meV per formula unit": {"r²SCAN+rVV10": 246.2, "r²SCAN": 238.4, "PBEsol": 245.0, "LDA": 256.8, "HSE06": 244.3, "methods_agree_on_the_sign": "yes"}, "the wurtzite phase's gap, in eV": {"r²SCAN+rVV10": 0.28, "r²SCAN": 0.28, "PBEsol": 0.24, "LDA": 0.19, "HSE06": 0.29, "methods_agree_on_the_sign": "yes"}, "the wurtzite phase's last filled and first empty levels, in eV": {"HSE06": [-0.06, 0.23]}}, "phases": {"wurtzite": {"search": "PET-MAD relaxed 17 starts, of which 17 kept this phase, and r²SCAN+rVV10 refined 1.", "r²SCAN+rVV10": {"a_A": 3.016, "c_A": 5.065, "c_over_a": 1.679, "mean_u": 0.3734, "least_and_most_buckling_of_a_column_A": [0.56, 0.72], "volume_per_cation_site_A3": 19.95, "by_element": {"Al": {"coordination": 3.9, "bond_A": 1.857, "bader_charge_e": 2.5}, "Mg": {"coordination": 4.0, "bond_A": 1.989, "bader_charge_e": 1.69}, "Si": {"coordination": 4.0, "bond_A": 1.758, "bader_charge_e": 3.16}, "N": {"coordination": 3.8, "bond_A": 1.853, "bader_charge_e": -2.49}}, "mean_stress_in_the_plane_GPa": -15.8}, "r²SCAN": {"a_A": 3.019, "c_A": 5.07}, "PBEsol": {"a_A": 3.025, "c_A": 5.081}, "LDA": {"a_A": 3.001, "c_A": 5.041}, "gap_eV": {"r²SCAN+rVV10": 4.46, "r²SCAN": 4.47, "PBEsol": 3.71, "LDA": 3.91, "HSE06": 5.25}}, "layered hexagonal (held flat)": {"r²SCAN+rVV10": {"a_A": 3.016, "c_A": 4.691, "c_over_a": 1.555, "mean_u": 0.5, "least_and_most_buckling_of_a_column_A": [0.0, 0.0], "volume_per_cation_site_A3": 18.48, "by_element": {"Al": {"coordination": 3.2, "bond_A": 1.763, "bader_charge_e": 2.52}, "Mg": {"coordination": 3.5, "bond_A": 1.879, "bader_charge_e": 1.69}, "Si": {"coordination": 3.2, "bond_A": 1.668, "bader_charge_e": 3.19}, "N": {"coordination": 3.2, "bond_A": 1.762, "bader_charge_e": -2.51}}, "mean_stress_in_the_plane_GPa": -52.8}, "r²SCAN": {"a_A": 3.019, "c_A": 4.742}, "PBEsol": {"a_A": 3.025, "c_A": 4.645}, "LDA": {"a_A": 3.001, "c_A": 4.586}, "gap_eV": {"r²SCAN+rVV10": 3.98, "r²SCAN": 3.94, "PBEsol": 3.31, "LDA": 3.6, "HSE06": 4.69}, "last_filled_and_first_empty_levels'_shifts_from_the_wurtzite_phase_eV": {"HSE06": [1.03, 0.47]}}}, "r²SCAN+rVV10_structure_of_the_wurtzite_phase": {"cell_A": [[9.048, 0.0, 0.0], [0.0, 10.447, 0.0], [0.0, 0.0, 10.13]], "fractional_positions": {"Al": "0.9988 0.9992 0.9982; 0.1676 0.2493 0.9974; 0.0009 0.1664 0.2497; 0.1651 0.4138 0.2517; 0.0019 0.9996 0.5008; 0.1690 0.2489 0.5017; 0.9993 0.1672 0.7499; 0.1683 0.4164 0.7456; 0.0012 0.4990 0.9967; 0.1687 0.7501 0.9987; 0.9987 0.6658 0.2537; 0.1675 0.9181 0.2510; 0.0000 0.5011 0.5035; 0.1621 0.7519 0.5020; 0.0004 0.6679 0.7502; 0.1651 0.9168 0.7519; 0.3349 0.9981 0.9955; 0.5012 0.2512 0.9993; 0.3337 0.1658 0.2487; 0.4986 0.4156 0.2498; 0.4963 0.2490 0.5019; 0.3351 0.1642 0.7509; 0.3323 0.5006 0.0019; 0.4992 0.7475 0.9957; 0.5020 0.9192 0.2524; 0.5025 0.7514 0.4995; 0.5004 0.9153 0.7506; 0.8318 0.2520 0.9960; 0.6643 0.1667 0.2526; 0.6645 0.9998 0.5011; 0.8332 0.2478 0.5006; 0.6650 0.1675 0.7485; 0.8329 0.4174 0.7492; 0.6677 0.5005 0.9971; 0.8331 0.7510 0.9957; 0.8313 0.9194 0.2548; 0.6665 0.5004 0.5003; 0.8346 0.7522 0.5025; 0.6683 0.6676 0.7472; 0.8347 0.9172 0.7493", "Mg": "0.3328 0.0006 0.5034; 0.4994 0.4173 0.7506; 0.3337 0.6681 0.7497; 0.6674 0.0012 0.9978", "Si": "0.3329 0.6635 0.2511; 0.3310 0.4979 0.4983; 0.8354 0.4166 0.2515; 0.6692 0.6661 0.2536", "N": "0.9982 0.9990 0.1862; 0.1658 0.2514 0.1845; 0.0006 0.1688 0.4351; 0.1711 0.4218 0.4370; 0.9999 0.0030 0.6862; 0.1662 0.2492 0.6874; 0.9991 0.1679 0.9381; 0.1682 0.4171 0.9358; 0.9917 0.4959 0.1908; 0.1755 0.7427 0.1930; 0.9975 0.6639 0.4362; 0.1573 0.9105 0.4304; 0.9999 0.4995 0.6874; 0.1562 0.7550 0.6825; 0.0012 0.6651 0.9413; 0.1649 0.9157 0.9410; 0.3345 0.9975 0.1850; 0.5008 0.2522 0.1877; 0.3320 0.1778 0.4292; 0.4924 0.4238 0.4369; 0.3319 0.9980 0.7009; 0.4986 0.2412 0.6819; 0.3342 0.1677 0.9393; 0.4990 0.4202 0.9537; 0.3305 0.5069 0.1943; 0.5016 0.7361 0.1960; 0.3328 0.6577 0.4283; 0.5078 0.9102 0.4319; 0.3233 0.4970 0.6636; 0.5113 0.7525 0.6785; 0.3323 0.6642 0.9497; 0.4929 0.9083 0.9355; 0.6679 0.0015 0.1968; 0.8319 0.2616 0.1901; 0.6659 0.1700 0.4372; 0.8340 0.4164 0.4254; 0.6684 0.0004 0.6874; 0.8343 0.2523 0.6846; 0.6671 0.1788 0.9319; 0.8346 0.4193 0.9372; 0.6767 0.5045 0.1964; 0.8237 0.7455 0.1909; 0.6691 0.6647 0.4251; 0.8338 0.9171 0.4393; 0.6779 0.5052 0.6793; 0.8347 0.7500 0.6862; 0.6676 0.6655 0.9373; 0.8436 0.9110 0.9321"}}, "run_times": ["one phase's search with PET-MAD, and its r²SCAN+rVV10 relaxations in our DFT code, 2 runs (96 atoms): 131 to 219 s each on 8 vCPUs (AMD EPYC).", "one phase's r²SCAN+rVV10 relaxations in our DFT code as a clamped film, with starts and steps from PET-MAD (96 atoms): 182 s on 8 vCPUs (Intel Xeon).", "one route's r²SCAN+rVV10 relaxations and elastic bands in our DFT code, with starts and steps from PET-MAD (96 atoms): 558 s on 8 vCPUs (AMD EPYC 9755).", "r²SCAN+rVV10 single points in our DFT code, with a search for lower electronic states and Bader charges (96 atoms): 288 s on 8 vCPUs (AMD EPYC 9755).", "the phases, bands and saddle relaxed again in r²SCAN, in our DFT code, with steps from PET-MAD (96 atoms): 507 s on 8 vCPUs (AMD EPYC 9755).", "r²SCAN single points in our DFT code, with a search for lower electronic states (96 atoms): 74 s on 8 vCPUs (AMD EPYC 9755).", "the phases, bands and saddle relaxed again in PBEsol, in our DFT code, with steps from PET-MAD (96 atoms): 524 s on 8 vCPUs (AMD EPYC 9755).", "PBEsol single points in our DFT code, with a search for lower electronic states (96 atoms): 40 s on 8 vCPUs (AMD EPYC 9755).", "the phases, bands and saddle relaxed again in LDA, in our DFT code, with steps from PET-MAD (96 atoms): 560 s on 8 vCPUs (AMD EPYC 9755).", "LDA single points in our DFT code, with a search for lower electronic states (96 atoms): 40 s on 8 vCPUs (AMD EPYC 9755).", "HSE06 single points in our DFT code, with a search for lower electronic states (96 atoms): 23 s on one H100."]}